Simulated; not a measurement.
{"series": "F in place of O, in a stack of monoclinic HfO₂(010) between TiN(001) electrodes, by its depth", "what_changes": "its depth", "about": "These values are gathered from the members' own records, and the series may have further members that aren't given here. A pair of members is compared in the methods that have both. The methods disagree on it if two put it in opposite orders, each by more than any stated margin, and it's otherwise too close to tell if one is within that margin. Signs are counted likewise. A percentage is null where the mean size is within the margin. Agreement between methods doesn't show that they're right.", "quantities": [{"quantity": "the formation energy at the electrode's Fermi level, with atoms from their elements, in eV"}, {"quantity": "the shift of the electron barrier at the nearer interface, in eV", "methods_and_checks": ["Plane-wave PAW DFT, with waves that fade out about a cutoff of 510 eV and end at 561, a shifted 2×2×1 k-mesh and 0.2 eV of Gaussian smearing, extrapolated to none. The meta-GGA r²SCAN relaxed all the atoms, and so did the screened hybrid HSE06 for a defect that was put over 3.5 Å into the oxide. The other values, with the meta-GGA LAK's and the GGA PBEsol's, are single points on r²SCAN's structures. Each functional's last run had a search for lower electronic states, and a free spin unless a note says otherwise. A hybrid gives the oxide the widest gap of these, and is the least suited to the metal. Against 10 measured barriers for electrons, in stacks with stoichiometric interfaces, HSE06 was 1.34 eV off on average (42% of their size), mostly too low. That failed our check, as it did no better between like cases than predicting no change. Against 8 measured barriers for electrons, in stacks with oxidised interfaces, HSE06 was 0.80 eV off on average (25% of their size), mostly too low. That failed our check, as it did no better between like cases than predicting no change. A defect's shift of the barrier had the measured sign in 9 of 9 cases in HSE06, as a median over sites, though 7 of those medians were under 0.1 eV. No formation energy or size of a shift was checked. The cell is neutral, so any charge on the defect comes from the electrodes, whose Fermi level sets it. Every value is for this cell's 9.4 × 10¹³ defects per cm², with no correction to a lone defect. Inside the oxide that density favours smaller charges, lowers a positive defect's levels and raises a negative one's. No value has vibrations or temperature. The electrode has drawn O outwards, so that the oxide's outer layers are rebuilt and have O vacancies of their own. "], "members": [{"member": "2.1 Å from the electrode's outer plane at interface 1, where O126 had three Hf and one Ti", "note": "In r²SCAN Hf129 has left its site, 2.8 Å from the electrode's outer plane at interface 1, for a place 3.1 Å away and 2.8 Å from the electrode's outer plane at interface 1. O137 also moved by over 1.7 Å. So the values are of the defect together with that rearrangement. The clean oxide has filled states of its own in its gap, 0.6 eV under the Fermi level in r²SCAN."}, {"member": "4.4 Å from the electrode's outer plane at interface 1, in the monoclinic HfO₂, where O148 had three Hf", "note": "In r²SCAN Hf131 has left its site, 2.3 Å from the electrode's outer plane at interface 1, for a place 2.8 Å away and 2.3 Å from the electrode's outer plane at interface 1. So the values are of the defect together with that rearrangement. In HSE06 and r²SCAN the bonding also changed over 5 Å from the defect (N102–Hf136, O137–Hf157 and Hf157–O172), which is particular to this model, and the bands' shifts include that dipole. Atoms there moved by up to 1.2 Å, so in another cell the energy could differ by half an eV or more. The barrier's shift is this form's, and not the defect's in general. In r²SCAN another form, in which no atom has left its site, is 2.93 eV higher, and at this cell's density shifts it by −0.31 eV instead of +0.12. The clean oxide has filled states of its own in its gap, 0.6 eV under the Fermi level in r²SCAN.", "LAK": 0.12}]}]}